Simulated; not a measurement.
{"property": "core-level binding energies and their shifts (XPS)", "surface": "hydroxylated monoclinic HfO₂(-111), with 2.3 terminal OH and 2.3 bridging OH per nm²", "species": "MgCp2 (bis(cyclopentadienyl)magnesium), adsorbed whole. Its Mg is bonded to 2 O of the surface; 2 of its C are each bonded to 1 Hf of the surface. Within the adsorbate 2 Mg–C bonds opened.", "structure_from": "r²SCAN+rVV10 in our DFT code relaxed it, after a search with a learned potential. It's a structure in which the adsorbate stays whole, but not the lowest.", "series": ["Core levels after adsorption of the compounds MCp2 on hydroxylated monoclinic HfO₂(-111), with 2.3 terminal OH and 2.3 bridging OH per nm², changing the central atom M", "Core levels after adsorption of MgCp2 on hydroxylated crystalline oxides, changing the oxide", "Core levels after adsorption of MgCp2 on hydroxylated HfO₂, changing its form and face", "Core levels after adsorption of MgCp2 on the metals, nitrides and oxides that meet in selective deposition, changing the surface", "Core levels after adsorption of MgCp2 on monoclinic HfO₂(-111), changing how the surface is ended"], "slab": "The slab was cut from the bulk crystal, with 3 trilayers, of which the lowest is held. Water was split on it, at places that were sought with the learned potential PET-MAD and ranked in r²SCAN+rVV10. Its back has the same ending, which is held too. Here its cell has 22 H, 78 O, 36 Hf, Mg and 10 C in all, on 1.31 nm², which makes 0.76 of the added species per nm². A terminal OH can lean over to bridge two Hf at almost no change of energy, so an adsorbate can move it. On the like face of ZrO₂ every OH is bridging.", "definition": "A binding energy is the energy that takes one electron out of that atom's core shell, with the other electrons relaxed and the nuclei held, as in the main line of an X-ray photoelectron spectrum (XPS). It counts from the clean face's vacuum level, with the substrate's own lines held where they are on the clean face, as spectra are aligned in practice. A measured spectrum counts from the sample's Fermi level, and so lies several eV lower, so it's the distances between the lines here, the substrate's included, that compare with one. A shift is this line less the other, so that a positive one is a higher binding energy. Its initial-state part is the change in the depth of the shell's Kohn–Sham level without a hole, and its final-state part is the rest, which is negative where the hole is better screened. Satellites, multiplets and vibrations are left out.", "method": "Plane-wave PAW DFT in VASP 6.6.1, in r²SCAN, HSE06 and PBEsol, all on that one structure, with a cutoff of 450 eV, real-space projectors, Gaussian smearing of 0.05 eV, the Γ point, and the Coulomb kernel cut off across the vacuum. The PAW files are H, O, Hf_sv_GW, Mg_GW and C. Each energy is the difference of two self-consistent total energies, with and without the hole (ΔSCF). The hole is spherical and has no spin, and the rest of the core is frozen. The runs have no spin. The electron leaves the slab. Our own classical correction turns the thin slab, with a hole in every cell, into a thick solid with one hole. It treats the hole as a charge in a layered dielectric (after Komsa and Pasquarello, Phys. Rev. Lett. 110, 095505, 2013), whose permittivity is the slab's own answer to a field in r²SCAN. With a hole the bands' fillings are held, with few or no empty bands, so VASP's warnings of too few bands and of their order are expected. The energy is minimised until a step gains under 3 meV, or for at most 16 steps (twice, if those still gain over 30), in PBEsol from the ground state's orbitals, and then in each other functional from the last one's. That aims at the state which grows out of the ground state, though where the hole pulls an empty level down, electrons can drift into it. Charges are Bader's, from critic2, and count the hole's own. They're only a rough guide to a shift, since a hole makes its atom's basin swell, and the border between two atoms of one element moves easily. So a species' gain of Bader electrons overstates what the hole draws from the slab, most of all where its atom is bonded to the surface. A bond here is a distance within about 0.4 Å of the sum of two covalent radii.", "scale": "The calculation gives only differences, so each functional is made to match one measured line of each element, which no shift depends on: Mg 2p3/2 at 49.5 eV from the Fermi level in magnesium (as given by the X-Ray Data Booklet), with HSE06 made to match r²SCAN on MgCp2 gas instead; C 1s at 290.84 eV in CH4 gas (as given by Wang and Chong, 2025); Hf 4f7/2 at 14.2 eV from the Fermi level in hafnium (as given by the X-Ray Data Booklet), with HSE06 made to match r²SCAN on HfCl4 gas instead; O 1s at 539.9 eV in H2O gas (as given by Ozaki et al., 2016). ", "known_errors": "Our lab check was on OH, water and small molecules on oxides, half of them on TiO₂. r²SCAN missed 14 measured shifts between two lines of one element in one sample by 0.30 eV on average, or 11% of their mean size (HSE06 by 0.31 eV and PBEsol by 0.29 eV), and by 1.1 at most, and had the right sign in 14 of the 14 of 0.2 eV or more. It missed 4 distances between lines of unlike elements by 0.34 eV on average, or 0.16% (HSE06 by 0.26 eV and PBEsol by 0.53 eV), and by 0.5 at most. That met our own marks. It had no case like this one, with such a species on this sort of substrate, so these values' errors may be larger. A transition metal's own line in a compound is less sure: r²SCAN missed 6 measured shifts of Ti, Cr, Fe and Co between gases by 0.45 eV on average, or 18% (HSE06 by 0.30 eV). The scale of Mg and Hf is set in a metallic crystal, and carries over to other materials less well. On such scales r²SCAN's binding energies of gases were off from measurements by -0.1 to +0.1 eV for Sn, -1.2 to -0.3 eV for Ti, -1.1 to -0.3 eV for Cr, +0.3 to +0.4 eV for Fe and +0.2 to +0.9 eV for Co (at most 0.3%), and no other element was tested. A distance between such a line and another element's has that error too, and shifts between like compounds should be surer. On the molecules by which we chose the PAW files, r²SCAN's shifts differed on average from those of all-electron PySCF, whose whole core relaxes, by 0.29 eV for Mg (12%; 4 molecules; 0.07 eV in the final-state part alone), 0.05 eV for C (1%; 10 molecules; 0.03 eV in the final-state part alone), 0.04 eV for Hf (2%; 3 molecules; 0.25 eV in the final-state part alone) and 0.03 eV for O (2%; 8 molecules; 0.05 eV in the final-state part alone). In tests on a few insulators and semiconductors, a line moved by 0.03 eV on average and 0.16 at most with the holes twice as far apart, at the same coverage (21 holes, in PBEsol); by 0.03 eV on average and 0.10 at most with a thicker slab (9 holes, in PBEsol); by 0.01 eV on average and 0.08 at most with a finer k-mesh (15 holes, in PBEsol); by 0.03 eV on average and 0.13 at most with a cutoff of 600 eV and exact projectors (9 holes, in r²SCAN). Between our thin slabs of one compound, the distance of the substrate's own lines from each other varies by up to about 0.4 eV (0.7 in SrTiO₃). No shift of a surface species from a free molecule was checked against measurements, and such a one also has the error of the face's vacuum level. The lines are for this coverage, and include the field of the species in the other cells. In three PBEsol tests outside metals, a quarter of the coverage moved a line by 0.14 to 0.37 eV, or 14 to 27% of the species' change to the vacuum level. A line also depends on its structure: bonds 0.02 Å shorter moved one molecule's Hf 4f by 0.22 eV.", "doubts_on_the_structure": ["It counts as whole, but has 3 Mg–C bonds stretched by over 18%, and so has gone part of the way to a reaction."], "substrate": {"about": "Its own lines are of a hole on one atom near the clean slab's middle, which is only 5 Å under its outermost atoms, moved by their initial-state shifts to the mean of that element's atoms there.", "binding_energy_eV": {"Hf 4f7/2": {"r²SCAN": 21.33, "HSE06": 21.31, "PBEsol": 20.97}, "O 1s": {"r²SCAN": 535.2, "HSE06": 535.2, "PBEsol": 535.35}}, "standard_deviation_of_those_atoms'_levels_in_r²SCAN_eV": {"Hf": 0.05, "O": 0.21}, "electronic_permittivity_in_the_slab's_middle_in_r²SCAN": 4.5, "change_of_the_vacuum_level_from_the_clean_face's_in_r²SCAN_eV": 0.14}, "lines": [{"line": "Mg 2p3/2", "atom": "Mg1", "which_is": "Mg in MgCp2, bonded to 6 C, and to 2 O of the surface", "atoms_like_it_with_itself": 1, "bond_lengths_ang": {"C": [2.34, 2.41, 2.44, 2.49, 2.54, 2.55], "surface O": [2.03, 2.09]}, "height_over_the_clean_face's_outermost_heavy_atom_ang": 0.9, "binding_energy_eV": {"r²SCAN": 55.4, "HSE06": 55.46, "PBEsol": 55.17}, "shifts": [{"from": "free MgCp2's Mg bonded to 10 C", "eV": {"r²SCAN": -1.26, "HSE06": -1.2, "PBEsol": -1.33}, "initial-state_part_in_r²SCAN_eV": -0.21, "final-state_part_in_r²SCAN_eV": -1.05}], "in_r²SCAN": {"bader_charge_without_and_with_the_hole_e": [1.68, 2.15], "species'_gain_of_bader_electrons_with_the_hole": 0.21, "correction_for_the_hole's_images_already_included_eV": 2.71}}, {"line": "C 1s", "atom": "C2", "which_is": "C in MgCp2, bonded to H, 2 C and Mg, and to Hf of the surface", "atoms_like_it_with_itself": 1, "bond_lengths_ang": {"H": [1.08], "C": [1.43, 1.43], "Mg": [2.41], "surface Hf": [2.74]}, "height_over_the_clean_face's_outermost_heavy_atom_ang": 0.9, "binding_energy_eV": {"r²SCAN": 288.47, "HSE06": 288.51, "PBEsol": 288.57}, "shifts": [{"from": "free MgCp2's C bonded to H, 2 C and Mg", "eV": {"r²SCAN": -1.5, "HSE06": -1.5, "PBEsol": -1.51}, "initial-state_part_in_r²SCAN_eV": -0.2, "final-state_part_in_r²SCAN_eV": -1.3}], "in_r²SCAN": {"bader_charge_without_and_with_the_hole_e": [-0.29, -1.36], "species'_gain_of_bader_electrons_with_the_hole": 0.16, "correction_for_the_hole's_images_already_included_eV": 2.75}}, {"line": "C 1s", "atom": "C3", "which_is": "C in MgCp2, bonded to H and 2 C, and to Hf of the surface", "atoms_like_it_with_itself": 1, "bond_lengths_ang": {"H": [1.09], "C": [1.43, 1.44], "surface Hf": [2.58]}, "height_over_the_clean_face's_outermost_heavy_atom_ang": 1.0, "binding_energy_eV": {"r²SCAN": 288.46, "HSE06": 288.49, "PBEsol": 288.57}, "shifts": [{"from": "free MgCp2's C bonded to H, 2 C and Mg", "eV": {"r²SCAN": -1.51, "HSE06": -1.52, "PBEsol": -1.51}, "initial-state_part_in_r²SCAN_eV": -0.17, "final-state_part_in_r²SCAN_eV": -1.34}], "in_r²SCAN": {"bader_charge_without_and_with_the_hole_e": [-0.27, -1.32], "species'_gain_of_bader_electrons_with_the_hole": 0.19, "correction_for_the_hole's_images_already_included_eV": 2.73}}, {"line": "C 1s", "atom": "C4", "which_is": "C in MgCp2, bonded to H, 2 C and Mg", "atoms_like_it_with_itself": 5, "bond_lengths_ang": {"H": [1.08], "C": [1.4, 1.44], "Mg": [2.34]}, "height_over_the_clean_face's_outermost_heavy_atom_ang": 2.0, "binding_energy_eV": {"r²SCAN": 288.5, "HSE06": 288.56, "PBEsol": 288.59}, "shifts": [{"from": "free MgCp2's C bonded to H, 2 C and Mg", "eV": {"r²SCAN": -1.47, "HSE06": -1.45, "PBEsol": -1.49}, "initial-state_part_in_r²SCAN_eV": -0.2, "final-state_part_in_r²SCAN_eV": -1.27}], "in_r²SCAN": {"bader_charge_without_and_with_the_hole_e": [-0.26, -1.32], "species'_gain_of_bader_electrons_with_the_hole": 0.17, "range_of_the_like_atoms'_initial-state_shifts_from_this_one_eV": [-0.08, 0.07], "correction_for_the_hole's_images_already_included_eV": 2.8}}, {"line": "C 1s", "atom": "C5", "which_is": "C in MgCp2, bonded to H and 2 C", "atoms_like_it_with_itself": 3, "bond_lengths_ang": {"H": [1.08], "C": [1.38, 1.43]}, "height_over_the_clean_face's_outermost_heavy_atom_ang": 1.2, "binding_energy_eV": {"r²SCAN": 288.26, "HSE06": 288.31, "PBEsol": 288.33}, "shifts": [{"from": "free MgCp2's C bonded to H, 2 C and Mg", "eV": {"r²SCAN": -1.72, "HSE06": -1.7, "PBEsol": -1.75}, "initial-state_part_in_r²SCAN_eV": -0.38, "final-state_part_in_r²SCAN_eV": -1.34}], "in_r²SCAN": {"bader_charge_without_and_with_the_hole_e": [-0.04, -1.24], "species'_gain_of_bader_electrons_with_the_hole": 0.16, "range_of_the_like_atoms'_initial-state_shifts_from_this_one_eV": [-0.03, 0.1], "correction_for_the_hole's_images_already_included_eV": 2.76}}, {"line": "Hf 4f7/2", "atom": "Hf6", "which_is": "surface Hf bonded to 6 O, and to C of the species", "atoms_like_it_with_itself": 2, "bond_lengths_ang": {"O": [2.03, 2.09, 2.15, 2.16, 2.2, 2.26], "species C": [2.58]}, "height_over_the_clean_face's_outermost_heavy_atom_ang": -1.5, "binding_energy_eV": {"r²SCAN": 21.33, "HSE06": 21.32, "PBEsol": 20.99}, "shifts": [{"from": "the substrate's own line", "eV": {"r²SCAN": 0.0, "HSE06": 0.01, "PBEsol": 0.02}, "initial-state_part_in_r²SCAN_eV": 0.11, "final-state_part_in_r²SCAN_eV": -0.11}], "in_r²SCAN": {"bader_charge_without_and_with_the_hole_e": [2.62, 2.69], "correction_for_the_hole's_images_already_included_eV": 2.5}}, {"line": "O 1s", "atom": "O7", "which_is": "surface O bonded to 3 Hf, and to Mg of the species", "atoms_like_it_with_itself": 1, "bond_lengths_ang": {"Hf": [2.19, 2.23, 2.26], "species Mg": [2.09]}, "height_over_the_clean_face's_outermost_heavy_atom_ang": -1.2, "binding_energy_eV": {"r²SCAN": 534.97, "HSE06": 534.94, "PBEsol": 535.1}, "shifts": [{"from": "the substrate's own line", "eV": {"r²SCAN": -0.23, "HSE06": -0.25, "PBEsol": -0.25}, "initial-state_part_in_r²SCAN_eV": -0.26, "final-state_part_in_r²SCAN_eV": 0.03}], "in_r²SCAN": {"bader_charge_without_and_with_the_hole_e": [-1.42, -0.86], "correction_for_the_hole's_images_already_included_eV": 2.5}}, {"line": "O 1s", "atom": "O8", "which_is": "surface O bonded to H and Hf, and to Mg of the species", "atoms_like_it_with_itself": 1, "bond_lengths_ang": {"H": [0.96], "Hf": [2.12], "species Mg": [2.03]}, "hydrogen_bonds": ["accepted from O, 2.10 Å from the H"], "height_over_the_clean_face's_outermost_heavy_atom_ang": 0.2, "binding_energy_eV": {"r²SCAN": 536.72, "HSE06": 536.67, "PBEsol": 536.71}, "shifts": [{"from": "the substrate's own line", "eV": {"r²SCAN": 1.52, "HSE06": 1.47, "PBEsol": 1.36}, "initial-state_part_in_r²SCAN_eV": 0.39, "final-state_part_in_r²SCAN_eV": 1.13}], "in_r²SCAN": {"bader_charge_without_and_with_the_hole_e": [-1.35, -0.85], "correction_for_the_hole's_images_already_included_eV": 2.58}}], "agreement_of_the_functionals": {"shifts_whose_sign_they_agree_on": 7, "shifts_whose_sign_they_disagree_on": 0, "other_shifts_within_0.1_eV_of_zero_in_one_or_more": 1, "their_mean_span": "0.05 eV, or 5% of the shifts' mean size"}, "clean_face's_top_atoms'_binding_energies_in_r²SCAN_eV": ["O bonded to H and Hf, 0.0 Å deep: 535.96", "Hf bonded to 7 O, 1.9 Å deep: 21.28", "Hf bonded to 7 O, 2.2 Å deep: 21.59", "O bonded to H and 2 Hf, 0.6 Å deep: 536.22", "O bonded to 3 Hf, 1.3 Å deep: 534.75", "O bonded to 3 Hf, 1.2 Å deep: 535.15", "Hf bonded to 6 O, 1.9 Å deep: 21.52", "O bonded to 4 Hf, 2.8 Å deep: 535.51", "O bonded to 3 Hf, 2.0 Å deep: 534.75", "O bonded to 3 Hf, 1.7 Å deep: 535.11", "O bonded to 3 Hf, 3.2 Å deep: 535.19"], "structure": {"about": "In Å, with z along the outward normal. The atoms with lines are numbered, and the rest of the species and the slab's nearest atoms follow.", "cell_ang": [[11.87, 0.0, 0.0], [-4.945, 11.033, 0.0], [0.0, 0.0, 25.0]], "atoms": ["Mg1 0.00 0.00 0.00", "C2 0.98 -2.20 -0.03", "C3 0.75 2.76 0.07", "C4 1.05 1.79 1.09", "C5 -0.58 3.22 0.33", "Hf6 1.21 2.28 -2.42", "O7 0.27 0.26 -2.05", "O8 -1.88 0.25 -0.73", "C -0.10 1.63 1.88", "C -1.10 2.51 1.40", "H -1.11 3.99 -0.21", "H 1.55 3.40 -0.30", "H 2.02 1.35 1.27", "H -0.19 0.99 2.74", "H -2.10 2.61 1.80", "C 1.84 -1.52 0.89", "C 1.10 -1.23 2.04", "C -0.22 -1.72 1.86", "C -0.29 -2.34 0.61", "H 2.88 -1.29 0.71", "H 1.46 -0.68 2.90", "H -1.03 -1.62 2.56", "H -1.15 -2.86 0.20", "H 1.42 -2.90 -0.73", "H -2.57 0.63 -0.19", "O 2.47 3.81 -2.84", "O 2.16 1.24 -3.97", "H -2.82 -1.60 -1.07", "Hf -1.78 0.68 -2.80", "O -0.56 2.22 -3.64", "O 2.98 1.43 -1.51", "Hf 0.72 -1.78 -2.72", "O 0.14 4.18 -2.19", "O 1.82 -3.58 -2.88", "O 3.58 -3.71 -0.94", "O 2.25 -5.91 -1.55", "H 2.77 -5.15 -1.16", "H 3.48 2.15 -1.07", "O -0.54 -3.37 -2.13", "O -1.34 -1.27 -3.47", "O 4.20 3.79 -0.86", "O -3.76 0.14 -2.74", "O 2.74 -1.20 -2.61", "O -3.36 -2.27 -1.51", "Hf -1.66 4.09 -3.14", "H 4.35 -3.76 -0.37", "Hf 0.56 -5.19 -2.60", "O -2.88 2.50 -2.62"]}, "run_times": ["the ground state of a slab in VASP, in PBEsol and then r²SCAN and then HSE06, with its answer to a field (147 atoms): 3,181 s on 16 vCPUs (AMD EPYC).", "a core hole of a slab in VASP, in PBEsol and then r²SCAN and then HSE06, 8 runs (147 atoms): 2,192 to 3,221 s each on 16 vCPUs (AMD EPYC, Intel Xeon)."]}